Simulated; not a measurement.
{"formula": "Ti4FeIr", "space_group": "P4/mmm", "property": "a calculation that gave no result", "of": {"calculation": "the spins' linear response", "settings": {"transition": "Curie", "functional": "r2SCAN"}}, "method": {"name": "the spins' linear response, for the crystal as relaxed in r²SCAN", "program": "dft"}, "notes": ["The remaining notes are on the crystal's structure and ground state.", "r²SCAN puts the magnetic metals Cr, Fe and Co too low in energy beside many of their compounds, so one that has been made can seem unstable, most of all where that element is among its competing phases."], "caution": "The crystal's structure or ground state is in some doubt; see the notes after the results.", "structure": {"cell": {"a": 3.026, "c": 9.652}, "sites": [["Ti", "2g", 0, 0, 0.3347], ["Ti", "2h", 0.5, 0.5, 0.1493], ["Fe", "1a", 0, 0, 0], ["Ir", "1d", 0.5, 0.5, 0.5]], "relaxed_in": "r²SCAN", "starting_structure": "a calculated one from the Alexandria database"}, "ground_state": {"method": "r²SCAN", "program": "dft", "energy_above_hull_meV_per_atom": 63, "magnetic_order": "ferromagnetic", "kind_of_order_is_decided_in_this_method": false}, "notes_on_the_results": {"notes": ["The calculation in r²SCAN gave no ordering temperature. The response couldn't be completed, as happens where a moment dies on the finer mesh or the state is unstable, so there are no values.", "The remaining notes are on the crystal's structure and ground state.", "The magnetic order is undecided, since the lowest states are too close to rank with confidence. DFT often gives a metal weak moments that the real one lacks, so this one's may not be real."]}, "run_times": {"this_calculation": ["r²SCAN single point (6 atoms, 243 k-points, spin-polarised, light settings): 12 s on 4 vCPUs (Intel Xeon).", "r²SCAN single point with exchange couplings, stopped by an error (6 atoms, 972 k-points, spin-polarised): 34 s on 16 vCPUs (AMD EPYC).", "Together these used 9.9 vCPU-minutes."]}}